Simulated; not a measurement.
{"formula": "Sr4Cu2O7", "space_group": "P2_1/c", "property": "phonon spectrum", "method": {"name": "harmonic phonons by finite displacements in r²SCAN", "program": "The DFT code for the forces and phonopy 4.13 for the interpolation, with our own scripts for the force constants and sums", "known_error": "In our tests of r²SCAN on insulators without moments, the highest optical frequency at Γ, without any longitudinal shift, was typically 1.3% from the measured one (91 crystals) and the entropy at 298 K 1.2% (62), with nine in ten within about 6 and 4%, but one soft polar mode was 30% too low."}, "notes": ["The force constants are from frozen waves at 8 distinct wavevectors, on a superlattice that is at least 10 Å across.", "The LO–TO splitting is from Born charges and ε∞ found by perturbation theory with r²SCAN.", "The optical frequencies at Γ are without the shift of the longitudinal modes.", "The sums over the modes are given whether or not the crystal survives to each temperature, and leave out anharmonicity and thermal expansion.", "An instability between the calculated wavevectors could be missed, as could a weak one to a uniform strain.", "The Debye temperature is that of a Debye spectrum with the same mean frequency, and can lie far from the usual one, which rests on the sound waves.", "The dispersion's lines are in the reciprocal axes of the conventional cell, and run from Γ up to the wave that doubles the primitive cell. A point with * is interpolated, which is least sure for the lowest branches, and can make a real mode imaginary. At ζ = 0 the longitudinal modes have their shift for that direction.", "Wavevectors q are in the reciprocal axes of the conventional cell.", "The remaining notes are on the crystal's structure and ground state.", "In our tests on oxides and fluorides of Cu or Ag that is beyond divalent, the gap in r²SCAN was typically 45 to 65% narrower than HSE06's, which may itself be too wide."], "values": {"has_imaginary_modes": false, "highest_frequency_cm-1": 701, "optical_frequencies_at_gamma_cm-1": [94, 98, 104, 106, 114, 118, 119, 123, 125, 128, 128, 135, 145, 145, 148, 149, 149, 158, 158, 161, 166, 170, 178, 179, 183, 184, 193, 200, 200, 205, 214, 217, 219, 221, 229, 231, 236, 239, 246, 258, 263, 266, 271, 280, 286, 288, 315, 326, 331, 350, 352, 365, 368, 378, 379, 387, 407, 416, 416, 431, 438, 472, 474, 486, 501, 507, 518, 531, 531, 588, 608, 624, 656, 659, 688], "highest_longitudinal_frequency_at_gamma_cm-1": 701, "frequencies_at_zone_boundary_cm-1": {"q = (0, 0, 1/2)": [55, 55, 59, 59, 92, 92, 113, 113, 117, 117, 126, 126, 128, 128, 131, 131, 147, 147, 153, 153, 158, 158, 166, 166, 173, 173, 189, 189, 192, 192, 196, 196, 205, 205, 220, 220, 230, 230, 237, 237, 240, 240, 263, 263, 273, 273, 281, 281, 312, 312, 325, 325, 353, 353, 366, 366, 382, 382, 404, 404, 412, 412, 435, 435, 471, 471, 496, 496, 518, 518, 531, 531, 596, 596, 653, 653, 682, 682], "q = (1/2, 0, 0)": [71, 73, 93, 95, 97, 98, 105, 106, 121, 122, 123, 125, 128, 132, 134, 141, 144, 148, 151, 152, 160, 160, 160, 168, 170, 173, 175, 184, 187, 189, 189, 195, 209, 210, 215, 219, 223, 224, 230, 236, 236, 238, 240, 270, 270, 276, 283, 284, 290, 309, 333, 333, 346, 354, 367, 372, 380, 383, 385, 410, 410, 419, 422, 440, 468, 472, 486, 509, 530, 533, 549, 578, 588, 608, 624, 656, 660, 688], "q = (1/2, 0, 1/2)": [80, 80, 84, 84, 104, 104, 107, 107, 120, 120, 125, 125, 130, 130, 132, 132, 142, 142, 151, 151, 158, 158, 170, 170, 175, 175, 184, 184, 190, 190, 196, 196, 206, 206, 214, 214, 219, 219, 235, 235, 239, 239, 260, 260, 275, 275, 278, 278, 306, 306, 326, 326, 354, 354, 371, 371, 379, 379, 397, 397, 414, 414, 432, 432, 472, 472, 499, 499, 511, 511, 564, 564, 596, 596, 651, 651, 676, 676], "q = (0, 1/2, 1/2)": [82, 82, 98, 98, 99, 99, 106, 106, 113, 113, 119, 119, 134, 134, 138, 138, 143, 143, 152, 152, 159, 159, 159, 159, 172, 172, 186, 186, 189, 189, 202, 202, 212, 212, 225, 225, 238, 238, 240, 240, 243, 243, 272, 272, 281, 281, 287, 287, 294, 294, 350, 350, 352, 352, 365, 365, 389, 389, 403, 403, 431, 431, 437, 437, 486, 486, 494, 494, 518, 518, 519, 519, 606, 606, 633, 633, 670, 670], "q = (0, 1/2, 0)": [91, 91, 92, 92, 97, 97, 103, 103, 113, 113, 126, 126, 127, 127, 134, 134, 142, 142, 147, 147, 151, 151, 168, 168, 179, 179, 193, 193, 194, 194, 202, 202, 213, 213, 222, 222, 229, 229, 239, 239, 246, 246, 273, 273, 279, 279, 286, 286, 296, 296, 342, 342, 353, 353, 370, 370, 387, 387, 404, 404, 429, 429, 440, 440, 484, 484, 501, 501, 507, 507, 525, 525, 606, 606, 633, 633, 671, 671], "q = (1/2, 1/2, 1/2)": [92, 92, 99, 99, 104, 104, 108, 108, 109, 109, 120, 120, 130, 130, 142, 142, 147, 147, 155, 155, 163, 163, 169, 169, 174, 174, 186, 186, 192, 192, 194, 194, 209, 209, 214, 214, 235, 235, 237, 237, 237, 237, 277, 277, 284, 284, 287, 287, 296, 296, 343, 343, 352, 352, 364, 364, 380, 380, 404, 404, 424, 424, 445, 445, 477, 477, 488, 488, 533, 533, 539, 539, 605, 605, 634, 634, 670, 670], "q = (1/2, 1/2, 0)": [94, 94, 96, 96, 104, 104, 114, 114, 120, 120, 125, 125, 127, 127, 134, 134, 146, 146, 148, 148, 163, 163, 164, 164, 179, 179, 188, 188, 193, 193, 195, 195, 206, 206, 207, 207, 224, 224, 240, 240, 246, 246, 280, 280, 284, 284, 285, 285, 296, 296, 341, 341, 354, 354, 367, 367, 378, 378, 404, 404, 422, 422, 447, 447, 475, 475, 491, 491, 525, 525, 544, 544, 606, 606, 633, 633, 672, 672]}, "dispersion_cm-1": {"(ζ, 0, 0)": {"ζ = 0": [0, 0, 0, 94, 98, 104, 106, 114, 118, 119, 123, 125, 127, 128, 135, 145, 145, 148, 149, 149, 158, 158, 161, 166, 170, 178, 179, 183, 184, 193, 200, 203, 205, 214, 219, 221, 229, 231, 236, 239, 243, 246, 263, 263, 266, 271, 280, 285, 288, 315, 326, 331, 350, 352, 365, 377, 378, 379, 387, 407, 415, 416, 432, 438, 472, 474, 486, 507, 518, 531, 531, 588, 602, 608, 624, 656, 659, 688], "ζ = 1/4*": [43, 43, 86, 92, 95, 103, 108, 111, 114, 118, 123, 124, 126, 130, 136, 139, 143, 144, 150, 151, 158, 160, 164, 168, 170, 175, 180, 186, 187, 195, 196, 201, 202, 208, 218, 221, 229, 229, 232, 234, 239, 241, 249, 267, 270, 273, 281, 284, 290, 312, 330, 332, 348, 353, 367, 374, 379, 382, 387, 409, 410, 417, 427, 440, 467, 475, 497, 510, 510, 530, 543, 588, 594, 608, 624, 656, 660, 688], "ζ = 1/2": [71, 73, 93, 95, 97, 98, 105, 106, 121, 122, 123, 125, 128, 132, 134, 141, 144, 148, 151, 152, 160, 160, 160, 168, 170, 173, 175, 184, 187, 189, 189, 195, 209, 210, 215, 219, 223, 224, 230, 236, 236, 238, 240, 270, 270, 276, 283, 284, 290, 309, 333, 333, 346, 354, 367, 372, 380, 383, 385, 410, 410, 419, 422, 440, 468, 472, 486, 509, 530, 533, 549, 578, 588, 608, 624, 656, 660, 688]}, "(0, ζ, 0)": {"ζ = 0": [0, 0, 0, 94, 98, 105, 106, 114, 118, 119, 123, 125, 127, 128, 135, 145, 148, 149, 149, 158, 158, 158, 166, 170, 178, 179, 182, 184, 185, 193, 200, 200, 205, 214, 217, 219, 221, 229, 231, 236, 239, 246, 258, 263, 267, 271, 280, 285, 288, 315, 326, 350, 352, 361, 368, 378, 379, 385, 391, 407, 415, 417, 431, 438, 471, 482, 486, 501, 507, 518, 531, 532, 588, 608, 624, 656, 659, 701], "ζ = 1/4*": [50, 51, 76, 93, 94, 106, 108, 109, 112, 114, 115, 121, 130, 132, 134, 136, 143, 147, 151, 156, 159, 161, 167, 168, 173, 181, 186, 188, 189, 196, 201, 205, 210, 212, 217, 220, 228, 229, 235, 237, 238, 248, 265, 270, 273, 282, 284, 284, 287, 308, 332, 345, 355, 362, 363, 376, 380, 386, 398, 410, 415, 428, 432, 441, 478, 482, 491, 503, 507, 512, 528, 528, 587, 621, 622, 648, 660, 689], "ζ = 1/2": [91, 91, 92, 92, 97, 97, 103, 103, 113, 113, 126, 126, 127, 127, 134, 134, 142, 142, 147, 147, 151, 151, 168, 168, 179, 179, 193, 193, 194, 194, 202, 202, 213, 213, 222, 222, 229, 229, 239, 239, 246, 246, 273, 273, 279, 279, 286, 286, 296, 296, 342, 342, 353, 353, 370, 370, 387, 387, 404, 404, 429, 429, 440, 440, 484, 484, 501, 501, 507, 507, 525, 525, 606, 606, 633, 633, 671, 671]}, "(0, 0, ζ)": {"ζ = 0": [0, 0, 0, 94, 98, 104, 106, 114, 118, 119, 123, 125, 127, 128, 135, 145, 145, 148, 149, 149, 158, 161, 166, 168, 175, 179, 183, 184, 188, 193, 200, 201, 205, 214, 219, 221, 221, 229, 234, 236, 239, 246, 258, 263, 266, 271, 280, 285, 308, 315, 326, 331, 350, 352, 365, 369, 379, 387, 392, 407, 415, 416, 432, 438, 472, 474, 486, 507, 512, 518, 531, 531, 588, 608, 647, 656, 675, 688], "ζ = 1/4*": [28, 30, 47, 80, 82, 110, 114, 115, 118, 118, 123, 126, 128, 128, 130, 139, 142, 148, 149, 152, 156, 162, 166, 169, 171, 181, 184, 186, 189, 193, 198, 201, 205, 208, 220, 220, 226, 229, 235, 237, 238, 244, 260, 263, 268, 273, 280, 284, 309, 314, 325, 329, 351, 352, 365, 367, 380, 385, 396, 409, 412, 415, 433, 437, 471, 473, 489, 505, 511, 524, 525, 534, 590, 604, 649, 655, 677, 686], "ζ = 1/2": [55, 55, 59, 59, 92, 92, 113, 113, 117, 117, 126, 126, 128, 128, 131, 131, 147, 147, 153, 153, 158, 158, 166, 166, 173, 173, 189, 189, 192, 192, 196, 196, 205, 205, 220, 220, 230, 230, 237, 237, 240, 240, 263, 263, 273, 273, 281, 281, 312, 312, 325, 325, 353, 353, 366, 366, 382, 382, 404, 404, 412, 412, 435, 435, 471, 471, 496, 496, 518, 518, 531, 531, 596, 596, 653, 653, 682, 682]}}, "density_of_states": {"bin_width_cm-1": 40, "percent_of_modes": [0, 2, 11, 14, 12, 12, 7, 6, 5, 6, 6, 3, 5, 3, 2, 2, 3, 1]}, "mean_frequency_cm-1": 286, "mean_frequency_by_element_cm-1": {"Sr": 145, "Cu": 271, "O": 371}, "debye_temperature_of_the_mean_frequency_K": 548, "widest_gap_cm-1": 18, "branch_groups": [{"branches": 50, "range_cm-1": [0, 315], "kinetic_energy_percent": {"Sr": 47, "O": 35, "Cu": 17}}, {"branches": 14, "range_cm-1": [324, 448], "kinetic_energy_percent": {"O": 87, "Cu": 12}}, {"branches": 14, "range_cm-1": [466, 701], "kinetic_energy_percent": {"O": 88, "Cu": 12}}], "zero_point_energy_meV_per_atom": 53.2, "vibrational_free_energy_meV_per_atom": {"50 K": 53, "100 K": 51, "200 K": 40, "298 K": 20, "600 K": -81, "1000 K": -271}, "vibrational_entropy_J_per_K_mol_atoms": {"50 K": 1.4, "100 K": 6.1, "200 K": 15.7, "298 K": 23.4, "600 K": 39.2, "1000 K": 51.5}, "isochoric_heat_capacity_J_per_K_mol_atoms": {"50 K": 3.6, "100 K": 10.2, "200 K": 17.6, "298 K": 20.8, "600 K": 23.7, "1000 K": 24.5}, "isochoric_specific_heat_at_298_K_J_per_g_K": 0.459, "mean_on_site_force_constant_N_per_m": {"Sr": 124, "Cu": 359, "O": 151}, "rms_displacement_along_one_axis_at_298_K_Å": {"Sr": 0.077, "Cu": 0.065, "O": 0.088}, "rms_displacement_along_one_axis_at_0_K_Å": {"Sr": 0.039, "Cu": 0.036, "O": 0.059}, "rms_displacement_by_axis_at_298_K_Å": {"Sr": {"a": 0.07, "b": 0.083, "c": 0.08}, "Cu": {"a": 0.062, "b": 0.066, "c": 0.067}, "O": {"a": 0.082, "b": 0.092, "c": 0.091}}}, "structure": {"cell": {"a": 6.711, "b": 5.449, "c": 10.74, "beta": 113.7}, "sites": [["Sr", "4e", 0.2876, 0.2247, 0.2051], ["Sr", "4e", 0.2876, 0.7339, 0.4397], ["Cu", "4e", 0.0006, 0.2437, 0.3831], ["O", "2a", 0, 0, 0], ["O", "4e", 0.0007, 0.5066, 0.7749], ["O", "4e", 0.3081, 0.7277, 0.1892], ["O", "4e", 0.3092, 0.2361, 0.4646]], "relaxed_in": "r²SCAN", "starting_structure": "a calculated one from the Materials Project"}, "ground_state": {"method": "r²SCAN", "program": "dft", "energy_above_hull_meV_per_atom": 0, "magnetic_order": "none"}, "notes_on_the_results": {"notes": ["The zone's boundary is listed only where a wave doubles the cell. The softest mode there has 63% of its kinetic energy on Sr, 19% on Cu and 18% on O, and moves the atoms mostly along a."]}, "run_times": {"this_property": ["r²SCAN single point, 189 runs: from 14 s (26 atoms, 96 k-points) to 2.0 min (52 atoms, 48 k-points) on 16 vCPUs (AMD EPYC), summing to 2.8 h.", "r²SCAN DFPT permittivity and Born charges with their ground state (26 atoms, 72 k-points, further k-points of its own for the field's response): 43 s on 16 vCPUs (AMD EPYC).", "phonopy, phonon spectrum and thermal properties from given force constants (26 atoms): 8 s on 4 vCPUs (AMD EPYC).", "phonopy, phonon density of states from given force constants (26 atoms): 4 s on 4 vCPUs (AMD EPYC).", "phonopy, phonon dispersion from given force constants (26 atoms): 2 s on 4 vCPUs (AMD EPYC).", "Together these used 45 vCPU-hours."]}}